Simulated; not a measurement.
{"formula": "Sn(PF6)F", "space_group": "P1", "property": "electronic permittivity and Born charges", "method": {"name": "HSE06 perturbation theory, with the ions held, on the structure from r²SCAN+rVV10", "program": "dft", "known_error": "In our tests of HSE06 on 19 crystals without moments, the electronic permittivity was typically 2% from the measured one, and at worst 35% too low."}, "notes": ["The indices and the reflectance, at normal incidence, hold well below the gap and above the vibrations, and the polarisability is by Clausius and Mossotti's relation. A single permittivity is a mean over directions, and the single index and the reflectance follow from the mean electronic permittivity. The principal indices are listed lowest first, and the birefringence is their spread.", "Tensors have x along a and y in the plane of a and b, and a Born tensor is that of the atom at its site's listed position, with a row for each direction of the field. An element's sites are numbered in the structure's order.", "The structure's stability wasn't tested in HSE06.", "The values leave out spin–orbit coupling.", "The remaining notes are on the crystal's structure and ground state.", "The gap of a halide in r²SCAN+rVV10 is typically 25 to 35% too narrow, by our tests."], "structure": {"cell": {"a": 4.697, "b": 6.998, "c": 7.218, "alpha": 105.32, "beta": 103.42, "gamma": 90.5}, "sites": [["Sn", "1a", 0, 0, 0], ["Sn", "1a", 0.3491, 0.6933, 0.597], ["P", "1a", 0.5954, 0.5394, 0.0864], ["P", "1a", 0.887, 0.158, 0.5167], ["F", "1a", 0.0279, 0.9495, 0.4279], ["F", "1a", 0.0847, 0.1621, 0.7375], ["F", "1a", 0.1533, 0.2774, 0.4795], ["F", "1a", 0.3365, 0.4197, 0.1269], ["F", "1a", 0.3923, 0.5331, 0.8649], ["F", "1a", 0.4656, 0.7466, 0.1751], ["F", "1a", 0.5396, 0.9243, 0.868], ["F", "1a", 0.627, 0.0338, 0.5547], ["F", "1a", 0.6955, 0.1438, 0.2962], ["F", "1a", 0.7233, 0.3342, 0.9894], ["F", "1a", 0.7583, 0.3624, 0.6064], ["F", "1a", 0.8007, 0.5497, 0.301], ["F", "1a", 0.8573, 0.6612, 0.0399], ["F", "1a", 0.986, 0.7701, 0.7274]], "relaxed_in": "r²SCAN+rVV10", "starting_structure": "a guess, made by putting other elements into another crystal's structure, and relaxing or resizing it with learned potentials"}, "values": {"electronic_permittivity": 2.44, "refractive_index": 1.56, "principal_refractive_indices": [1.556, 1.562, 1.571], "birefringence": 0.015, "reflectance_below_the_gap": 0.048, "electronic_polarisability_Å3_per_formula_unit": 8.6, "electronic_permittivity_tensor": [[2.46, 0, -0.01], [0, 2.43, -0.01], [-0.01, -0.01, 2.45]], "born_charges_e": [{"site": "Sn1", "mean": 3.1, "tensor": [[3.23, 0, -0.17], [0.13, 2.93, 0.17], [-0.04, 0.18, 3.15]]}, {"site": "Sn2", "mean": 3.09, "tensor": [[3.25, 0.07, 0.07], [-0.11, 2.84, 0.1], [-0.18, 0.11, 3.16]]}, {"site": "P1", "mean": 4.41, "tensor": [[4.19, -0.13, -0.1], [0.08, 4.48, -0.17], [0.06, -0.17, 4.54]]}, {"site": "P2", "mean": 4.33, "tensor": [[4.03, -0.06, -0.37], [0.09, 4.48, -0.13], [0.14, -0.18, 4.5]]}, {"site": "F1", "mean": -1.05, "tensor": [[-0.88, 0.45, 0.13], [0.42, -1.36, -0.01], [0.04, 0.05, -0.91]]}, {"site": "F2", "mean": -1.05, "tensor": [[-0.66, -0.01, -0.01], [0.01, -0.95, 0.59], [-0.11, 0.43, -1.54]]}, {"site": "F3", "mean": -1.01, "tensor": [[-1.04, -0.4, 0.1], [-0.49, -1.22, 0], [0.04, -0.03, -0.76]]}, {"site": "F4", "mean": -0.96, "tensor": [[-1.08, -0.36, 0.09], [-0.38, -1.02, 0.03], [0.09, 0.02, -0.77]]}, {"site": "F5", "mean": -1.09, "tensor": [[-0.65, 0.08, -0.22], [0.1, -0.98, 0.68], [-0.21, 0.47, -1.64]]}, {"site": "F6", "mean": -0.94, "tensor": [[-0.88, 0.35, 0.14], [0.25, -1.08, -0.06], [0.11, -0.07, -0.85]]}, {"site": "F7", "mean": -1.37, "tensor": [[-1.9, -0.36, -0.74], [-0.24, -0.72, -0.54], [-0.53, -0.54, -1.5]]}, {"site": "F8", "mean": -0.96, "tensor": [[-1.12, -0.46, 0.12], [-0.47, -1.08, 0.11], [0.12, 0.18, -0.69]]}, {"site": "F9", "mean": -1.03, "tensor": [[-0.85, 0.08, 0.03], [0.05, -0.67, 0.06], [-0.09, 0.12, -1.57]]}, {"site": "F10", "mean": -1.06, "tensor": [[-0.87, 0.46, 0.16], [0.55, -1.59, -0.3], [0.14, -0.21, -0.72]]}, {"site": "F11", "mean": -0.96, "tensor": [[-0.84, 0.35, 0.17], [0.38, -1.3, -0.23], [0.12, -0.19, -0.72]]}, {"site": "F12", "mean": -1.02, "tensor": [[-0.91, 0.08, -0.31], [0.02, -0.67, 0.08], [-0.37, 0.14, -1.47]]}, {"site": "F13", "mean": -1.05, "tensor": [[-1.1, -0.48, 0.12], [-0.62, -1.38, 0.16], [0.16, 0.24, -0.67]]}, {"site": "F14", "mean": -1.38, "tensor": [[-1.91, 0.35, 0.79], [0.24, -0.71, -0.54], [0.52, -0.54, -1.52]]}]}, "ground_state": {"method": "r²SCAN+rVV10", "program": "dft", "energy_above_hull_meV_per_atom": 0, "magnetic_order": "none"}, "run_times": {"this_property": ["HSE06 single point (18 atoms, 12 k-points): 16 s on 16 vCPUs (AMD EPYC).", "HSE06 DFPT permittivity and Born charges with their ground state (18 atoms, 12 k-points, further k-points of its own for the field's response): 53 s on 16 vCPUs (AMD EPYC).", "Together these used 18 vCPU-minutes."]}}